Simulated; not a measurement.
{"material": "amorphous Ta₇₂Ba₂₈ oxide", "nominal_atomic_percent": {"Ba": 9.09, "O": 67.53, "Ta": 23.38}, "how_its_cells_were_made": "The learned potential PET-MAD-S 1.6 cooled 6 melts of about 103 atoms (starting temperature 4200 to 4500 K) at 93 to 99 K/ps, with its pressure corrected to DFT's, to 45% of their starting temperature, and then to 300 K in a few ps. VASP, in r²SCAN+rVV10 without spin, then relaxed each glass's atoms and volume at 0 K. Springs kept the hot anions from pairing. So fast a quench leaves more disorder than a real glass has, and the composition may really crystallise or unmix.", "cell": "Number 1 of 6. One cell's values scatter about the glass's.", "atoms_in_the_cell": {"Ba": 9, "O": 69, "Ta": 24}, "structure": {"method": "A learned potential's quench, last relaxed in r²SCAN+rVV10 by our DFT code.", "cubic_cell_side_angstrom": 11.517, "positions_angstrom": {"Ba": [[5.01, 3.64, 2.38], [4.03, 9.51, 8.64], [8.75, 4.46, 4.71], [11.05, 8.86, 2.15], [11.34, 1.15, 9.65], [8.17, 7.26, 8.03], [10.98, 9.95, 6.23], [2.7, 3.55, 9.21], [9.3, 0.86, 1.76]], "O": [[0.56, 5.21, 1.22], [4.3, 2.27, 7.04], [7.27, 5.33, 2.7], [2.82, 4.48, 0.52], [10.56, 5.99, 9.24], [6.21, 2.85, 5.13], [1.63, 8.06, 8.86], [8.34, 8.37, 3.08], [9.84, 6.23, 3.15], [5.97, 6.56, 9.81], [0.94, 1.16, 5.25], [4.05, 10.97, 1.5], [3.32, 11.09, 6.69], [5.54, 7.83, 7.39], [8.36, 9.13, 5.88], [4.36, 1.8, 0.35], [4.24, 4.95, 6.04], [3.4, 7.31, 5.54], [7.64, 0.76, 6.21], [5.14, 4.22, 8.69], [5.14, 9.01, 11.31], [2.21, 5.68, 3.9], [5.7, 5.06, 0.24], [10.25, 8.6, 9.48], [0.55, 7.62, 11.38], [7.48, 9.07, 10.18], [8.1, 11.1, 3.77], [1.72, 2.0, 11.33], [9.45, 6.56, 0.48], [0.89, 8.54, 4.46], [3.58, 9.14, 3.56], [7.19, 2.89, 7.63], [7.88, 2.22, 3.23], [4.03, 6.56, 1.48], [9.03, 2.4, 9.26], [8.68, 9.85, 0.78], [2.88, 3.02, 5.01], [6.55, 2.78, 10.69], [11.35, 3.4, 8.16], [6.58, 5.42, 6.4], [10.62, 3.94, 10.9], [5.42, 1.05, 3.27], [6.15, 7.74, 4.62], [11.23, 7.32, 6.99], [9.0, 11.28, 9.2], [2.45, 2.63, 2.47], [1.81, 7.55, 2.05], [9.21, 4.79, 7.23], [6.1, 9.81, 2.47], [8.17, 5.03, 9.77], [2.16, 10.3, 10.85], [4.08, 0.25, 10.04], [1.3, 5.6, 10.22], [1.97, 5.43, 7.36], [6.55, 0.59, 8.92], [1.63, 1.73, 7.51], [3.4, 7.13, 10.67], [1.6, 0.08, 1.63], [0.53, 10.43, 8.62], [10.94, 10.41, 11.22], [6.85, 7.58, 0.97], [11.19, 11.27, 3.37], [2.91, 0.34, 4.06], [0.52, 4.05, 5.66], [5.77, 10.59, 4.85], [6.7, 11.49, 0.22], [10.12, 1.09, 7.29], [10.08, 2.38, 5.03], [11.51, 2.29, 2.19]], "Ta": [[2.38, 7.71, 3.9], [1.38, 3.32, 1.18], [6.72, 9.53, 0.73], [10.98, 5.75, 11.19], [5.75, 1.08, 10.6], [5.18, 7.03, 11.51], [9.72, 4.14, 8.82], [7.33, 9.35, 4.39], [3.0, 0.36, 0.27], [6.99, 1.1, 4.37], [5.67, 3.63, 6.75], [2.29, 4.7, 5.48], [9.16, 9.83, 10.35], [5.23, 6.81, 5.96], [0.73, 6.54, 8.26], [0.68, 9.35, 10.09], [11.3, 2.35, 6.33], [2.29, 6.41, 0.51], [8.14, 1.2, 7.97], [2.86, 1.23, 6.18], [6.38, 4.63, 10.05], [8.39, 6.64, 2.16], [1.05, 0.95, 3.21], [4.45, 10.83, 3.4]]}}, "density": {"method": "The volume that VASP's r²SCAN+rVV10 gave after the learned potential's quench.", "known_error": "It was 4% from the measured density (root mean square) in 45 oxide glasses and dense films.", "g_per_cm3": 7.26}, "thermal_conductivity": {"method": "Calculated by the harmonic theory of Allen and Feldman, in r²SCAN+rVV10 without spin, by our plane-wave PAW DFT code. That relaxed the cell's atoms again at its volume, to 0.003 eV/Å, and found its force constants by perturbation theory, at 500 eV and Γ. They were interpolated to 4×4×4 wavevectors, with the long-ranged forces of the Born charges. A mode's diffusivity sums its couplings to the others by the heat flux, and we gave that sum's delta function a Gaussian's standard deviation of 0.98 meV, which is four spacings of the lower half of the modes. The modes have Bose–Einstein statistics, and the structure is frozen at every temperature. Anharmonicity, the long free paths of sound waves, any electrons' heat and a film's interfaces are left out.", "known_error": "It usually reads low, and it failed its check on films. For about 55 bulk oxide glasses at room temperature, it gave a median 0.8 of the measured value, and 0.65 to 1.1 for eight in ten. About a quarter of those were measured as diffusivities, which we multiplied by our own heat capacities. For 19 oxide and nitride films the median was 0.8 too, but that range was 0.5 to 1.6, and it predicted the changes between one laboratory's films no better than assuming none. In–Zn and In–Ga–Zn oxides read 0.45 to 0.75, and no oxide of Hf or Zr could be checked. Other temperatures are nearly unchecked, and the cold values can be much lower still, as Si₃N₄'s was at 100 K.", "at_300_k_w_per_m_k": 0.551, "along_x_y_and_z_at_300_k_w_per_m_k": [0.571, 0.589, 0.493], "by_temperature_w_per_m_k": {"100 K": 0.31, "150 K": 0.4, "200 K": 0.466, "250 K": 0.515, "300 K": 0.551, "400 K": 0.598, "500 K": 0.626, "600 K": 0.643}}, "dielectric_response": {"method": "Perturbation theory in r²SCAN+rVV10 by our DFT code, on a shifted 2×2×2 mesh, with the ions' part from the harmonic modes at Γ. One soft mode can dominate that part in a cell.", "known_error": "These weren't themselves checked against measurements. In 356 oxide cells both constants were a median 2% above those of a method in VASP, whose static constant erred by about 25% against measured oxides. That one was 1.6 to 1.8 times too high for five of nine films with much La or Zr, and only 0.4 to 0.6 of the four highest measured constants, those of Nb₂O₅, SrTa₂O₆, LaLuO₃ and a bismuth borate.", "electronic_dielectric_constant": 3.94, "static_dielectric_constant": 17.8, "mean_born_charges_e": {"Ba": 2.89, "O": -2.34, "Ta": 5.63}}, "run_times": ["r²SCAN+rVV10 relaxation, perturbation theory with a field and Allen–Feldman sums in our DFT code (102 atoms): 660 s on 16 vCPUs (AMD EPYC)."]}